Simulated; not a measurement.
{"material": "amorphous Hf₀.₇Ta₀.₃O₂.₁₅ on Si", "family": "amorphous insulators on silicon, germanium and other cubic channels", "design": {"channel": "Si", "host": "Hf", "guest": "Ta", "share": 0.3, "nitrogen": 0}, "what": "one cell of amorphous Hf₀.₇Ta₀.₃O₂.₁₅", "formula": "Hf23Ta10O71", "method": "Quenched from the melt with the learned potential PET-MAD, which also gave the vibrations, and relaxed with its cell in r²SCAN (our DFT code). The gap with vibrations is from one snapshot, so its difference from the gap at rest is noisy. A gap is at Γ. It passes over one filled level for every 20 anions, and up to as many empty ones that are spread over fewer than ten atoms. The optical permittivity is from r²SCAN in VASP.", "check_against_measurements": {"summary": "This method failed its check, against internal photoemission from one group on 12 channels and photoemission from seven groups on silicon. Between channels, a change in the insulator's conduction edge over the channel's valence edge was 0.68 eV off (root mean square), where 0.5 was allowed and predicting no change gives 0.70. A change of insulator was 0.69 eV off for electrons, against 0.64, and 0.87 for holes, against 0.92. Without silica, both were about twice as far off as predicting no change. Against internal photoemission, the conduction edges of insulators other than silica lay 0.5 eV too low on silicon, on average, and 0.5 eV too high on germanium. Barriers for holes were 0.7 eV too high on average, and Al₂O₃'s and HfO₂'s on silicon 0.9 to 2.3 eV too high. Nine of the alloy channels weren't compared, SiGe among them. The channel's gap, which the barrier for electrons subtracts, is unchecked, as are the density, the permittivity and the bonds.", "properties": {}}, "caveats": ["By our own rule, a cell is partly crystallised if its cations' strongest Bragg peak is over half a perfect crystal's. Glassy ones have 0.15 to 0.4 of it, and some lie between.", "The hybrid's gaps of these glasses can miss those of real films by about 2 eV either way. Silica's is 9.9 eV against a measured 8.9 (Afanas'ev and Stesmans, 2000)."], "quench_ps": 13.8, "partly_crystallised": false, "density_g_cm3": 8.583, "optical_permittivity_zz": 4.24, "gap_ev": {"r2scan": 4.232, "hse06": 5.229, "dielectric_dependent_pbe0": 5.868, "dielectric_dependent_pbe0_with_vibrations": 5.892}, "cations": {"Hf": {"anions_around": 6.174, "median_bond_angstrom": 2.094}, "Ta": {"anions_around": 5.8, "median_bond_angstrom": 1.974}}, "largest_force_left_ev_angstrom": 0.05, "structure_from_learned_potential": {"lattice_angstrom": [[11.122, 0.0, 0.0], [0.0, 11.122, 0.0], [0.0, 0.0, 11.122]], "sites_fractional": [["O", 0.9136, 0.1447, 0.8945], ["Hf", 0.65, 0.4996, 0.2068], ["Hf", 0.6188, 0.8742, 0.627], ["O", 0.328, 0.5254, 0.6368], ["Hf", 0.4807, 0.5997, 0.6067], ["O", 0.8731, 0.7869, 0.044], ["O", 0.2492, 0.2796, 0.569], ["Hf", 0.7378, 0.1226, 0.8299], ["O", 0.3425, 0.057, 0.2888], ["O", 0.0255, 0.8757, 0.2624], ["Hf", 0.2889, 0.8868, 0.6004], ["O", 0.1166, 0.8174, 0.6447], ["O", 0.9607, 0.7805, 0.8136], ["O", 0.0715, 0.9878, 0.9328], ["O", 0.818, 0.4695, 0.6217], ["Hf", 0.9944, 0.1458, 0.0647], ["O", 0.3036, 0.8067, 0.7798], ["O", 0.7393, 0.9513, 0.9164], ["Hf", 0.228, 0.3934, 0.6939], ["O", 0.0881, 0.1123, 0.2187], ["O", 0.964, 0.0227, 0.6881], ["Hf", 0.8651, 0.9472, 0.3115], ["O", 0.2168, 0.2982, 0.3237], ["O", 0.1748, 0.7398, 0.9725], ["O", 0.9199, 0.6605, 0.5217], ["O", 0.8301, 0.5607, 0.1575], ["O", 0.6922, 0.4234, 0.026], ["O", 0.1442, 0.2023, 0.9689], ["O", 0.4874, 0.8792, 0.0645], ["O", 0.9267, 0.4207, 0.843], ["Ta", 0.2033, 0.5854, 0.0296], ["Ta", 0.7565, 0.5761, 0.5087], ["Ta", 0.7953, 0.7727, 0.8871], ["O", 0.5629, 0.1754, 0.8646], ["O", 0.5469, 0.0876, 0.152], ["O", 0.6915, 0.9443, 0.2542], ["O", 0.2213, 0.4787, 0.8904], ["Ta", 0.9353, 0.3615, 0.6864], ["O", 0.6183, 0.9545, 0.4769], ["Hf", 0.1338, 0.8466, 0.839], ["O", 0.8954, 0.118, 0.3706], ["O", 0.4204, 0.3603, 0.4107], ["O", 0.3679, 0.013, 0.9148], ["O", 0.4608, 0.8313, 0.2981], ["O", 0.8132, 0.2396, 0.7081], ["Ta", 0.5641, 0.271, 0.0454], ["Hf", 0.2803, 0.3187, 0.9722], ["O", 0.5066, 0.1592, 0.4091], ["O", 0.0018, 0.4104, 0.3801], ["Hf", 0.8827, 0.4544, 0.0123], ["Hf", 0.579, 0.5688, 0.9323], ["O", 0.2018, 0.0186, 0.7404], ["Hf", 0.3173, 0.4567, 0.2926], ["Ta", 0.1771, 0.9621, 0.2964], ["O", 0.4128, 0.6624, 0.9765], ["Hf", 0.3219, 0.1885, 0.435], ["O", 0.9723, 0.244, 0.5456], ["O", 0.2778, 0.6372, 0.1805], ["Ta", 0.9257, 0.6982, 0.1876], ["O", 0.0358, 0.5653, 0.0581], ["O", 0.2434, 0.9155, 0.1466], ["O", 0.869, 0.9299, 0.4963], ["O", 0.596, 0.4746, 0.5293], ["O", 0.3235, 0.2683, 0.8018], ["Ta", 0.5671, 0.2981, 0.4986], ["Hf", 0.939, 0.8266, 0.6256], ["O", 0.7761, 0.6062, 0.9092], ["O", 0.5087, 0.242, 0.6398], ["Hf", 0.4193, 0.1181, 0.7527], ["O", 0.6492, 0.6991, 0.5436], ["O", 0.394, 0.2119, 0.0625], ["Hf", 0.8381, 0.1172, 0.553], ["Hf", 0.4459, 0.8371, 0.8882], ["O", 0.2219, 0.5421, 0.4181], ["Hf", 0.3758, 0.0273, 0.0941], ["Hf", 0.6993, 0.0075, 0.0853], ["Hf", 0.5307, 0.9912, 0.3308], ["O", 0.7213, 0.2399, 0.4829], ["O", 0.4772, 0.4047, 0.9713], ["O", 0.0672, 0.4715, 0.6168], ["O", 0.5815, 0.3308, 0.2024], ["Hf", 0.0488, 0.2258, 0.371], ["O", 0.8229, 0.76, 0.2965], ["O", 0.0379, 0.6391, 0.3029], ["Ta", 0.0656, 0.1063, 0.8003], ["O", 0.1561, 0.0911, 0.4315], ["O", 0.607, 0.6438, 0.1068], ["O", 0.2316, 0.8677, 0.4265], ["O", 0.715, 0.0356, 0.6735], ["Hf", 0.4455, 0.7132, 0.1687], ["O", 0.0818, 0.2717, 0.7495], ["O", 0.4806, 0.5525, 0.27], ["O", 0.5476, 0.5636, 0.7593], ["O", 0.442, 0.7813, 0.5904], ["O", 0.3662, 0.0497, 0.5794], ["O", 0.7741, 0.8033, 0.7075], ["O", 0.5088, 0.9477, 0.7518], ["Ta", 0.0582, 0.5472, 0.4454], ["O", 0.8689, 0.0295, 0.1383], ["O", 0.9376, 0.3101, 0.0992], ["O", 0.613, 0.7581, 0.8784], ["O", 0.7152, 0.1782, 0.022], ["O", 0.7477, 0.5114, 0.3586], ["O", 0.2562, 0.4268, 0.1178]]}, "structure_after_r2scan": {"lattice_angstrom": [[11.1, -0.19, 0.005], [-0.19, 10.894, 0.037], [0.005, 0.037, 11.283]], "sites_fractional": [["O", 0.9126, 0.1439, 0.8957], ["Hf", 0.6536, 0.4978, 0.2048], ["Hf", 0.6214, 0.8771, 0.6239], ["O", 0.3268, 0.5293, 0.634], ["Hf", 0.4833, 0.5997, 0.605], ["O", 0.8711, 0.785, 0.0443], ["O", 0.2479, 0.2775, 0.571], ["Hf", 0.7351, 0.1235, 0.8325], ["O", 0.3388, 0.0576, 0.2902], ["O", 0.0164, 0.8756, 0.2609], ["Hf", 0.29, 0.8756, 0.5928], ["O", 0.117, 0.8182, 0.6458], ["O", 0.963, 0.7802, 0.8143], ["O", 0.0679, 0.9842, 0.9321], ["O", 0.8203, 0.4752, 0.6181], ["Hf", 0.9929, 0.1434, 0.0652], ["O", 0.306, 0.8014, 0.7707], ["O", 0.7419, 0.9508, 0.9171], ["Hf", 0.2281, 0.3919, 0.6943], ["O", 0.083, 0.1142, 0.2206], ["O", 0.9673, 0.0215, 0.69], ["Hf", 0.8571, 0.9464, 0.3144], ["O", 0.2166, 0.3009, 0.3266], ["O", 0.1877, 0.7457, 0.9702], ["O", 0.9252, 0.6665, 0.517], ["O", 0.8338, 0.5562, 0.1575], ["O", 0.6925, 0.4179, 0.025], ["O", 0.1427, 0.2032, 0.9675], ["O", 0.4972, 0.8782, 0.061], ["O", 0.9278, 0.4292, 0.8404], ["Ta", 0.2117, 0.5876, 0.0289], ["Ta", 0.7605, 0.5811, 0.5027], ["Ta", 0.7973, 0.7742, 0.8867], ["O", 0.5585, 0.1694, 0.8666], ["O", 0.5478, 0.0874, 0.1563], ["O", 0.6858, 0.9394, 0.2556], ["O", 0.2246, 0.4796, 0.892], ["Ta", 0.9352, 0.3697, 0.6865], ["O", 0.6246, 0.9657, 0.4766], ["Hf", 0.1393, 0.8481, 0.8368], ["O", 0.8873, 0.1215, 0.3708], ["O", 0.4209, 0.3655, 0.4153], ["O", 0.3641, 0.9986, 0.9186], ["O", 0.4553, 0.836, 0.2927], ["O", 0.8132, 0.2415, 0.7099], ["Ta", 0.5657, 0.2655, 0.0463], ["Hf", 0.2863, 0.3196, 0.9715], ["O", 0.5028, 0.1629, 0.4101], ["O", 0.0037, 0.4137, 0.383], ["Hf", 0.8872, 0.4575, 0.01], ["Hf", 0.582, 0.5647, 0.9316], ["O", 0.2069, 0.0266, 0.7499], ["Hf", 0.3188, 0.46, 0.293], ["Ta", 0.1731, 0.9634, 0.2968], ["O", 0.4097, 0.6569, 0.9807], ["Hf", 0.3189, 0.1899, 0.4369], ["O", 0.9722, 0.2463, 0.5467], ["O", 0.2818, 0.6384, 0.1826], ["Ta", 0.9274, 0.7029, 0.1895], ["O", 0.0413, 0.568, 0.0554], ["O", 0.2357, 0.9148, 0.1481], ["O", 0.8674, 0.9296, 0.4977], ["O", 0.5998, 0.4764, 0.5366], ["O", 0.3229, 0.2679, 0.8016], ["Ta", 0.5665, 0.2995, 0.5037], ["Hf", 0.9394, 0.8317, 0.6296], ["O", 0.7743, 0.6028, 0.908], ["O", 0.5066, 0.2366, 0.6418], ["Hf", 0.4094, 0.1114, 0.7538], ["O", 0.6548, 0.7047, 0.5373], ["O", 0.3922, 0.2034, 0.0598], ["Hf", 0.8343, 0.1192, 0.5536], ["Hf", 0.4452, 0.8303, 0.8854], ["O", 0.2274, 0.5503, 0.4157], ["Hf", 0.3769, 0.0185, 0.0957], ["Hf", 0.693, 0.9977, 0.0855], ["Hf", 0.5307, 0.9962, 0.3329], ["O", 0.7197, 0.2433, 0.4881], ["O", 0.4778, 0.3991, 0.9679], ["O", 0.0711, 0.4773, 0.6148], ["O", 0.5758, 0.329, 0.2008], ["Hf", 0.0451, 0.2271, 0.3739], ["O", 0.8168, 0.7521, 0.2962], ["O", 0.0393, 0.6398, 0.2999], ["Ta", 0.065, 0.1089, 0.8053], ["O", 0.1502, 0.0896, 0.4312], ["O", 0.6098, 0.6408, 0.1019], ["O", 0.2233, 0.8616, 0.4231], ["O", 0.718, 0.0337, 0.6781], ["Hf", 0.4518, 0.7116, 0.1677], ["O", 0.0781, 0.2773, 0.7514], ["O", 0.4864, 0.5549, 0.2706], ["O", 0.5405, 0.5746, 0.7612], ["O", 0.4461, 0.7817, 0.5801], ["O", 0.3613, 0.0443, 0.5774], ["O", 0.7733, 0.8023, 0.7097], ["O", 0.5081, 0.944, 0.7491], ["Ta", 0.0638, 0.5545, 0.4451], ["O", 0.8629, 0.0257, 0.1399], ["O", 0.9373, 0.3094, 0.094], ["O", 0.6145, 0.7577, 0.8855], ["O", 0.713, 0.1727, 0.0215], ["O", 0.7445, 0.5066, 0.359], ["O", 0.2629, 0.4257, 0.117]]}, "run_times": ["r²SCAN and HSE06 on the channel's crystal in our DFT code (8 atoms): 26 s on 16 vCPUs (Intel Xeon).", "melt, quench and vibrations of the glass with PET-MAD, 6 runs (104 atoms): 1,465 to 3,469 s each on 4 vCPUs (AMD EPYC, Intel Xeon).", "r²SCAN relaxation of the glass in our DFT code, 6 runs (104 atoms): 164 to 480 s each on 16 vCPUs (AMD EPYC).", "levels of the glass in our DFT code, once with HSE06 and twice with dielectric-dependent PBE0, 6 runs (104 atoms): 425 to 805 s each on 16 vCPUs (AMD EPYC, Intel Xeon).", "melt and quench of the insulator on the channel with PET-MAD, 10 runs (211 atoms): 622 to 1,787 s each on 16 vCPUs (AMD EPYC, Intel Xeon).", "r²SCAN relaxation of the stack in our DFT code, 10 runs (211 atoms): 132 to 311 s each on 16 vCPUs (AMD EPYC, Intel Xeon)."]}